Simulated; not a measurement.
{"formula": "KPd2O3", "space_group": "R-3m", "property": "Seebeck coefficient against doping and temperature", "of": {"carriers": "holes"}, "method": {"name": "Boltzmann equation at a constant relaxation time, on r²SCAN's bands with spin–orbit coupling", "program": "The DFT code and BoltzTraP2 26.3.1", "known_error": "In our tests on 18 doped crystals with gaps under 1 eV in r²SCAN, it missed 76 measured coefficients by 24 μV/K in the median, and nine in ten by under 100."}, "notes": ["BoltzTraP2 interpolated the bands from 122 k-points that symmetry leaves distinct, and misses further points near the edges by about 1 meV.", "The undoped values hang on the gap, and the coefficient above all on the assumption that electrons and holes have the same relaxation time. At 300 K they hold only for a perfect crystal, since a real one's defects can outnumber so few carriers. At 300 K the coefficient can be tens of μV/K off, since the sums count no state over 18 kT from the Fermi level.", "Each mass is that of one parabolic band with as many holes and the same conductivity or Seebeck coefficient. Those are of the holes alone, and count the undoped crystal's own among them.", "While one sign of carrier conducts, the coefficient depends on how the relaxation time changes with energy, and not on its length. The second set of values has scattering in proportion to the density of states, which in doped crystals missed measurements by more, nearly always falling short, and sometimes had the wrong sign.", "Doping only moves the Fermi level in the static crystal's bands, which is crude at 10²¹ per cm³. Phonon drag and polarons are left out, and whether the crystal can be so doped or so heated isn't calculated."], "caution": "Some of these results are doubtful; see the notes after them.", "structure": {"cell": {"a": 6.127, "c": 18.382}, "sites": [["K", "6c", 0, 0, 0.1706], ["Pd", "3a", 0, 0, 0], ["Pd", "9e", 0.5, 0, 0], ["O", "18h", 0.1668, 0.8332, 0.7213]], "relaxed_in": "r²SCAN", "starting_structure": "a measured one from the Crystallography Open Database"}, "values": {"net_doping_per_cm3": [1e+18, 1e+19, 1e+20, 1e+21], "seebeck_coefficient_microvolt_per_K": {"300 K": [590, 392, 197, 56], "600 K": [213, 374, 285, 127], "900 K": [136, 160, 269, 173]}, "seebeck_coefficient_with_scattering_by_density_of_states_microvolt_per_K": {"300 K": [556, 358, 163, 10], "600 K": [409, 397, 234, 64], "900 K": [277, 280, 267, 130]}, "seebeck_coefficient_by_axis_microvolt_per_K": {"a": {"300 K": [590, 392, 197, 56], "600 K": [218, 376, 285, 127], "900 K": [139, 162, 270, 173]}, "c": {"300 K": [550, 356, 166, 38], "600 K": [-515, -320, 223, 99], "900 K": [-373, -368, -232, 132]}}, "conductivity_over_relaxation_time_1e18_per_ohm_m_s": {"300 K": [0.018, 0.18, 1.7, 9.6], "600 K": [0.098, 0.16, 1.2, 8.9], "900 K": [0.71, 0.74, 1.2, 8.1]}, "conductivity_over_relaxation_time_by_axis_1e18_per_ohm_m_s": {"a": {"300 K": [0.027, 0.27, 2.5, 14], "600 K": [0.15, 0.25, 1.8, 13], "900 K": [1.1, 1.1, 1.8, 12]}, "c": {"300 K": [6.2e-05, 0.0006, 0.005, 0.021], "600 K": [0.0019, 0.0012, 0.0031, 0.018], "900 K": [0.012, 0.011, 0.0072, 0.016]}}, "undoped_seebeck_coefficient_microvolt_per_K": {"300 K": 384, "600 K": 177, "900 K": 133}, "undoped_seebeck_coefficient_with_scattering_by_density_of_states_microvolt_per_K": {"300 K": 844, "600 K": 405, "900 K": 276}, "undoped_seebeck_coefficient_by_axis_microvolt_per_K": {"a": {"300 K": 396, "600 K": 182, "900 K": 136}, "c": {"300 K": -930, "600 K": -525, "900 K": -374}}, "undoped_conductivity_over_relaxation_time_1e18_per_ohm_m_s": {"300 K": 0.0003, "600 K": 0.094, "900 K": 0.71}, "undoped_conductivity_over_relaxation_time_by_axis_1e18_per_ohm_m_s": {"a": {"300 K": 0.00044, "600 K": 0.14, "900 K": 1.1}, "c": {"300 K": 8.3e-06, "600 K": 0.002, "900 K": 0.012}}, "undoped_carriers_of_each_sign_per_cm3": {"300 K": 1.2e+16, "600 K": 5.3e+18, "900 K": 5.1e+19}, "fermi_level_below_the_valence_band_top_eV": {"300 K": [-0.13, -0.07, 0.0, 0.12], "600 K": [-0.21, -0.17, -0.06, 0.1], "900 K": [-0.2, -0.19, -0.13, 0.06]}, "conductivity_mass_in_electron_masses": {"300 K": [1.6, 1.6, 1.7, 2.9], "600 K": [2.3, 2.3, 2.4, 3.2], "900 K": [2.9, 3.0, 3.0, 3.5]}, "seebeck_mass_in_electron_masses": {"300 K": [2.1, 2.1, 2.0, 1.9], "600 K": [2.1, 2.1, 2.1, 2.4], "900 K": [2.4, 2.4, 2.4, 2.5]}, "highest_power_factor_over_relaxation_time_1e10_W_per_m_K2_s": {"300 K": 6.5, "600 K": 14, "900 K": 24}, "doping_at_that_power_factor_per_cm3": {"300 K": 1e+20, "600 K": 1e+21, "900 K": 1e+21}, "seebeck_coefficient_at_that_power_factor_microvolt_per_K": {"300 K": 178, "600 K": 127, "900 K": 173}, "gap_of_these_bands_eV": 0.54}, "ground_state": {"method": "r²SCAN", "program": "dft", "energy_above_hull_meV_per_atom": 0, "magnetic_order": "none"}, "notes_on_the_results": {"notes": ["The undoped crystal's own electrons and holes change the coefficient by 10 μV/K or more up to 10¹⁹ per cm³ at 600 K and up to 10²⁰ at 900 K, and the second set's often at heavier doping and lower temperature too. Those values hang on the gap, and on giving electrons and holes the same relaxation time. r²SCAN usually makes a gap too narrow. HSE06 gives these bands a gap of 1.71 eV.", "The bands have a gap of 0.54 eV, against a gap of 0.64 eV without spin–orbit coupling.", "Within 0.3 eV of their top, the valence bands have maxima at Γ (one valley) and at Γ (one valley, 0.21 eV lower).", "The values without an axis are for grains of all orientations side by side. It can conduct under 5% as well along c as it does at best, so the coefficient there is of little use, and a few carriers of the other sign can set it.", "The highest power factor is sought among the dopings of 10¹⁷ to 10²¹ per cm³ that give the coefficient the carriers' own sign, and leave the Fermi level within 0.5 eV of the gap. At 600 and 900 K it is still rising at one of those limits.", "The remaining notes are on the crystal's structure and ground state.", "In our tests on compounds of Rh, Ir, Pd, Pt or Au with oxygen or a halogen, so narrow a gap in r²SCAN was typically 45 to 65% narrower than HSE06's, which may itself be too wide."]}, "run_times": {"this_property": ["r²SCAN+SOC single point with band energies (12 atoms, 108 k-points, bands at 28 k-points): 23 s on 4 vCPUs (AMD EPYC 9R45).", "r²SCAN+SOC single point with band energies (12 atoms, 108 k-points, bands at 134 k-points): 27 s on 16 vCPUs (AMD EPYC).", "BoltzTraP2, band interpolation and Boltzmann transport (12 atoms, 8 bands, 122 irreducible k-points): 5 s on 4 vCPUs (AMD EPYC).", "BoltzTraP2, band interpolation and search for valleys (12 atoms, 8 bands, 122 irreducible k-points): 2 s on 4 vCPUs (Intel Xeon).", "Together these used 9.2 vCPU-minutes."]}}